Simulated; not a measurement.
{"formula": "YbB6", "space_group": "Pm-3m", "property": "the elastic constants, and the bulk, shear and Young's moduli, in a hybrid", "method": {"name": "small strains in a hybrid, starting from the crystal as relaxed in PBE0", "program": "dft", "run_in": "PBE0", "as_run": ["The DFT code strained the relaxed crystal in PBE0. Its stresses are corrected for a coarse k-mesh by runs of r²SCAN. r²SCAN has next to no gap there, so that correction is rough. With unscreened exchange a metal's shear constants may be further off."], "in_general": "The crystal is strained slightly along each independent direction, in the hybrid that relaxed it and its own magnetic order. Each cell's atoms are relaxed on a coarse k-mesh, and r²SCAN's change of stress on a fine one corrects for that, except in a magnetic or correlated insulator, or where a strain nearly closes r²SCAN's gap. The moduli are Hill's means at 0 K. The DFT code relaxes the crystal and each strained cell's atoms, and gives the stresses. Our own scripts combine them and fit the constants."}, "caution": "Some of these results are doubtful; see the notes after them.", "values": {"bulk_modulus_in_GPa": 155, "shear_modulus_in_GPa": 95, "Young's_modulus_in_GPa": 238}, "structure": {"cell": {"a": 4.133}, "sites": [["Yb", "1a", 0, 0, 0], ["B", "6f", 0.2024, 0.5, 0.5]], "relaxed_in": "PBE0", "starting_structure": "a calculated one from the Materials Project"}, "notes_on_the_results": {"notes": ["The DFT code strained the relaxed crystal in PBE0. Its stresses are corrected for a coarse k-mesh by runs of r²SCAN. r²SCAN has next to no gap there, so that correction is rough. With unscreened exchange a metal's shear constants may be further off.", "Elastic constants in GPa (atoms relaxed under strains of about 2%): C₁₁ = 457, C₁₂ = 3.5, C₄₄ = 48.7.", "A polycrystal, by Hill's mean: bulk modulus 155 GPa, shear modulus 95.5 GPa, Young's modulus 238 GPa, Poisson's ratio 0.24. The crystal is so anisotropic that the mean is only a rough guide, since Reuss's and Voigt's bounds put the shear modulus between 71.0 and 120 GPa.", "With 500 k-points on the coarse mesh in place of 256, the bulk and shear moduli are 155 and 95.6 GPa, and single strains' stiffnesses move by up to 1%.", "Held at the hybrid's lattice and not its own, and with its atoms relaxed, r²SCAN gives a bulk modulus of 152 GPa and a shear modulus of 87.8 GPa."], "on_the_method": {"caveats": ["With 500 k-points on the coarse mesh in place of 256, the bulk and shear moduli are 155 and 95.6 GPa, and single strains' stiffnesses move by up to 1%."]}}, "run_times": {"this_calculation": ["r²SCAN relaxation in a fixed cell for the elastic constants, 3 runs (7 atoms, 16×16×16 k-mesh): from 6 s (3 steps) to 45 s (5 steps) on 16 vCPUs (AMD EPYC), summing to 83 s.", "PBE0 relaxation in a fixed cell for the elastic constants, 2 runs (7 atoms, 256 k-points): 90 s (5 steps) and 91 s (3 steps) on 16 vCPUs.", "r²SCAN single point for the elastic constants, 4 runs (7 atoms): from 4 s (500 k-points) to 7 s (256 k-points) on 4 vCPUs, summing to 22 s.", "r²SCAN single point for the elastic constants, 2 runs (7 atoms, 16×16×16 k-mesh): 7 to 8 s each on 16 vCPUs (AMD EPYC).", "PBE0 single point for the elastic constants, 2 runs (7 atoms, 500 k-points): 42 to 84 s each on 16 vCPUs (AMD EPYC).", "Together these used 1.8 vCPU-hours."]}}